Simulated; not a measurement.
{"formula": "BaCaB2O5", "space_group": "P2_1/c", "property": "large polarons", "method": {"name": "r²SCAN, by Fröhlich's model and Feynman's solution of it, from the band masses, the Born charges and the vibrations at Γ", "program": "dft", "known_error": "In our tests on six simple semiconductors and halides, the electrons' coupling lay within 20% of the value that follows from measurements in five (listed by Devreese, arXiv:cond-mat/0004497) and was half of it in CuCl (whose measured phonon we took from memory), and holes, edges of d or f bands and compounds of Pb, Bi or Po weren't tested."}, "notes": ["Masses are in electron masses, at the polar phonons' energy from each band edge, and α is the Fröhlich coupling. The model leaves out short-range forces, which can trap a carrier whatever its α.", "The remaining notes are on the crystal's structure and ground state.", "The gap in r²SCAN is typically 20 to 30% too narrow, by our tests."], "caution": "Some of these results are doubtful; see the notes after them.", "values": {"electron_frohlich_coupling": null, "electron_polaron_binding_meV": null, "electron_polaron_mass_m_e": null, "hole_frohlich_coupling": null, "hole_polaron_binding_meV": null, "hole_polaron_mass_m_e": null, "mean_longitudinal_polar_phonon_meV": null}, "structure": {"cell": {"a": 6.564, "b": 20.587, "c": 8.223, "beta": 117.02}, "sites": [["Ba", "4e", 0.0077, 0.2212, 0.2684], ["Ba", "4e", 0.4778, 0.0313, 0.2383], ["Ca", "4e", 0.011, 0.5853, 0.7682], ["Ca", "4e", 0.4954, 0.1635, 0.7484], ["B", "4e", 0.1346, 0.5585, 0.4253], ["B", "4e", 0.1453, 0.0652, 0.4075], ["B", "4e", 0.3472, 0.6911, 0.0847], ["B", "4e", 0.3715, 0.1877, 0.0827], ["O", "4e", 0.0481, 0.0908, 0.2228], ["O", "4e", 0.1614, 0.1072, 0.5393], ["O", "4e", 0.2171, 0.5851, 0.5943], ["O", "4e", 0.2191, 0.5031, 0.389], ["O", "4e", 0.2291, 0.0042, 0.4314], ["O", "4e", 0.273, 0.7471, 0.5762], ["O", "4e", 0.2813, 0.2438, 0.1077], ["O", "4e", 0.2913, 0.1548, 0.9225], ["O", "4e", 0.3225, 0.6546, 0.9403], ["O", "4e", 0.4412, 0.6599, 0.2614]], "relaxed_in": "r²SCAN", "starting_structure": "a calculated one from the Materials Project"}, "ground_state": {"method": "r²SCAN", "program": "dft", "energy_above_hull_meV_per_atom": 2, "magnetic_order": "none"}, "notes_on_the_results": {"notes": ["A vibration at Γ is too near zero to tell whether the crystal would distort. It lies at 25i cm⁻¹, and its kinetic energy is 68% O and 17% Ba.", "ε∞ is 2.83. What follows is for the undistorted crystal, and leaves out any vibration that stays imaginary with the long wave's own field. By the others, 1/ε∞ − 1/ε₀, as a mean over directions, is 0.260. The longitudinal polar modes that screen most lie between 11 and 173 meV. One mean stands for them only roughly. Of all this, only ε∞ counts as a value.", "Electrons, at Γ: the conductivity mass is 0.51, and α uses ⟨√m⟩² = 0.51. Summed over the polar modes, α is 4.11, and with a mean phonon of 37 meV the length √(ħ/2mω) is 14.2 Å. The polaron is bound by 162 meV, and its mass is 1.4. None of these numbers for the electrons counts as a value, since the crystal may distort.", "Holes, at Γ: the conductivity mass is 5.2, and α uses ⟨√m⟩² = 12, over 2 bands. Summed over the polar modes, α is 20.64, and with a mean phonon of 35 meV the length √(ħ/2mω) is 3.0 Å. The polaron is bound by 1690 meV, and its mass is 140000. With the band's anisotropy, the coupling is taken to add to the polaron's mass as α = 34.42 would in a round band. The bands' mixing, which is left out, would make the polaron heavier. By direction and band, the masses run from about 1.6 to 190 or more, so one mass stands for them only roughly. The polaron's binding and mass are unsure, since so strongly coupled a carrier may well trap itself and hop, which a large polaron's model doesn't describe. None of these numbers for the holes counts as a value, since the crystal may distort."]}, "run_times": {"this_property": ["r²SCAN DFPT Γ-point phonons, permittivity and Born charges with their ground state (72 atoms, 10 k-points, further k-points of its own for the field's response): 13 min on 16 vCPUs (AMD EPYC).", "r²SCAN single point with band energies (72 atoms, 10 k-points, bands at 105 k-points): 2.6 min on 16 vCPUs (Intel Xeon).", "Together these used 4.2 vCPU-hours."]}}